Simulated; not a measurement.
{"formula": "VO(SO4)", "space_group": "P4/n", "property": "band gap and magnetic moments under pressure", "method": {"name": "r²SCAN+U+rVV10 (U = 1 eV on V), from cells of slightly less and more volume with the shape and atoms relaxed, at 0 K", "program": "dft", "known_error": "In our tests of r²SCAN on nine mostly stiff crystals without moments, the gap's dE/d ln V was on average 1.0 eV from the measured one and its dE/dP 7 meV per GPa, though a soft crystal's error per GPa can be many times that, and those tests say nothing of a magnet's slopes."}, "notes": ["The remaining notes are on the crystal's structure and ground state.", "A real form can lie above another if it is made at high pressure or temperature. DFT can also misrank two forms, as r²SCAN puts rutile above anatase, and hcp Co above bcc.", "r²SCAN+U+rVV10 can choose the wrong magnetic order, or give one to a crystal that really has none.", "A U can give moments to a compound with one d electron that really has none, as it does the metal SrVO₃, and VO₂, whose ions really pair."], "caution": "The crystal's structure or ground state is in some doubt; see the notes after the results.", "values": {"gap_slope_with_pressure_meV_per_GPa": -23.0, "gap_slope_with_log_volume_eV": 1.22, "least_direct_gap_slope_with_log_volume_eV": 2.59, "log_moment_slope_with_log_volume": 0.12, "hydrostatic_bulk_modulus_GPa": 53.0}, "structure": {"origin_choice": 2, "cell": {"a": 6.233, "c": 3.955}, "sites": [["V", "2c", 0.25, 0.25, 0.1258], ["S", "2a", 0.25, 0.75, 0], ["O", "2c", 0.25, 0.25, 0.7216], ["O", "8g", 0.0626, 0.7042, 0.7832]], "relaxed_in": "r²SCAN+U+rVV10 (U = 1 eV on V)", "starting_structure": "a measured one from the Crystallography Open Database"}, "ground_state": {"method": "r²SCAN+U+rVV10", "program": "dft", "energy_above_hull_meV_per_atom": 11, "band_gap_eV": 1.77, "magnetic_order": "ferromagnetic", "kind_of_order_is_decided_in_this_method": false}, "notes_on_the_results": {"notes": ["With 2% less and more volume (steps of 0.02 in ln V), and the shape and atoms relaxed, in the same magnetic order, the pressure changes by +1.16 and −0.96 GPa, which is a bulk modulus of 53.0 GPa. Each 1% of volume changes a by 0.17% and c by 0.65%.", "The r²SCAN+U+rVV10 gap changes by −27 meV when squeezed and by +22 meV when stretched, so dE/d ln V is 1.22 eV and dE/dP is −23.0 meV per GPa.", "The least direct gap changes by −54 meV when squeezed and by +49 meV when stretched, so its dE/d ln V is 2.59 eV and its dE/dP is −48.9 meV per GPa.", "The integral of the spin density's size, which is 0.20 μB per atom, changes by −0.27% when squeezed and by +0.22% when stretched, so d ln m/d ln V is 0.12. The net moment doesn't change.", "The remaining notes are on the crystal's structure and ground state.", "The crystal lies 11 meV per atom above another structure of this formula, a measured one (COD 1557985) in space group Pnma.", "The magnetic order is undecided, since the lowest states are too close to rank with confidence.", "The gap depends on the order: in r²SCAN+U+rVV10 and on the same k-points, another state, with opposed spins and no net moment, has a gap that is 0.32 eV wider."]}, "run_times": {"this_property": ["r²SCAN+U+rVV10 relaxation in a fixed cell, 5 runs (14 atoms, 250 k-points, spin-polarised): from 10 s (1 step) to 29 s (5 steps) on 16 vCPUs (AMD EPYC), summing to 86 s.", "r²SCAN+U+rVV10 single point with band energies, 3 runs (14 atoms, 250 k-points, bands at 28 k-points, spin-polarised): 9 to 11 s each on 16 vCPUs (AMD EPYC), summing to 30 s.", "Together these used 31 vCPU-minutes."]}}